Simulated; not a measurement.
{"formula": "Ba3MnSn2O9", "space_group": "P-3m1", "property": "magnetic ordering temperature, exchange couplings and magnons", "method": {"name": "r²SCAN+U (U = 1.7 eV on Mn) fit to collinear orders' energies, with a classical Monte Carlo", "program": "The DFT code and UppASD 6.0.2", "known_error": "On oxides and fluorides with a U it was mostly too low, and came within a quarter of the measured ordering temperature for 7 of 9 in our first test but only 1 of 11 in a second, where it gave 0.1 to 2 times the measured one, and it was far too high for a ferromagnetic iodide."}, "notes": ["These values belong to the calculated collinear order, which may well not be the real one, and another order would have others.", "The couplings are from the energies of collinear orders, with the relaxed crystal held. 6 runs were made, in cells of up to 30 atoms. The k-meshes have 24 to 36 points.", "They are fitted to E = −Σ J e·e over pairs of unit vectors, so a positive J favours parallel spins. There are 3 couplings, out to 9.1 Å, which take in those of longer bonds. They have as many terms as there are energies, so nothing tests the fit.", "The model leaves out anisotropy, which can hold a collinear order against a small gain.", "The Curie–Weiss temperature is much rougher than an ordering temperature, and can have the wrong sign where couplings compete.", "A coupling's neighbours are the number of such pairs that an atom of its first site has, on average.", "With the same couplings, quantum spins S would have mean-field and Curie–Weiss temperatures (S + 1)/S times as large as these classical ones.", "With a U the couplings and magnons may still be too strong. Classical spins order too low, which can hide that in the temperature.", "The values leave out spin–orbit coupling.", "The remaining notes are on the crystal's structure and ground state.", "In our tests on oxides, the gap in r²SCAN with a U missed measured ones by 0.5 eV on average, and was about as often too wide as too narrow.", "r²SCAN+U can choose the wrong magnetic order, or give one to a crystal that really has none."], "caution": "Some of these results are doubtful; see the notes after them.", "structure": {"cell": {"a": 5.736, "c": 7.024}, "sites": [["Ba", "1a", 0, 0, 0], ["Ba", "2d", "1/3", "2/3", 0.337], ["Mn", "1b", 0, 0, 0.5], ["Sn", "2d", "1/3", "2/3", 0.8272], ["O", "3e", 0.5, 0, 0], ["O", "6i", 0.1606, 0.8394, 0.6597]], "relaxed_in": "r²SCAN+U (U = 1.7 eV on Mn)", "starting_structure": "a calculated one from the Alexandria database"}, "values": {"neel_temperature_K": null, "mean_field_temperature_K": null, "curie_weiss_temperature_K": -13, "model_keeps_the_order": false, "magnon_bandwidth_meV": null, "mean_spins_with_what_they_induce_μB": {"Mn": 3.0}, "chief_couplings": [{"pair": "Mn–Mn", "distance_Å": 5.74, "neighbours": 6, "spins": "67% opposed", "J_meV": -0.59}, {"pair": "Mn–Mn", "distance_Å": 7.02, "neighbours": 2, "spins": "parallel", "J_meV": 0.16}, {"pair": "Mn–Mn", "distance_Å": 9.07, "neighbours": 12, "spins": "67% opposed", "J_meV": -0.01}]}, "ground_state": {"method": "r²SCAN+U", "program": "dft", "energy_above_hull_meV_per_atom": 49, "magnetic_order": "antiferromagnetic"}, "notes_on_the_results": {"notes": ["All of one atom's couplings add up to: Mn +1.54 meV. In such a sum each counts as positive where it favours this order. In the model, parallel spins lie 2.4 meV per spin above this order, with the structure held.", "Cooled in UppASD, the model ends in a spiral or canted state, 0.31 meV per spin below this order. That gain is 28.5% of the cooled state's energy. In that state the Mn–Mn pairs at 5.74 Å that are parallel in this order have a mean cosine of −0.50, and the Mn–Mn pairs at 5.74 Å that are opposed in this order have a mean cosine of −0.50.", "In a classical Monte Carlo (UppASD) the cooled state orders at 4.4 K, against 8.3 K in mean field. Since that state isn't the collinear order that was calculated, neither of its temperatures is given as a value."]}, "run_times": {"this_property": ["r²SCAN+U single point, 4 runs (30 atoms, 24 k-points, spin-polarised): 11 to 13 s each on 16 vCPUs (AMD EPYC), summing to 48 s.", "r²SCAN+U single point, 2 runs (30 atoms, 36 k-points, spin-polarised): 30 to 46 s each on 4 vCPUs (AMD EPYC).", "UppASD, classical Heisenberg Monte Carlo temperature scan with the model's ground state (2 spins and 20 couplings per cell, supercells of some thousands of spins): 26 s on 16 vCPUs (Intel Xeon).", "Together these used 25 vCPU-minutes."]}}